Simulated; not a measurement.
{"formula": "La3Re2O10", "space_group": "C2/m", "property": "refractive index and optical absorption", "method": {"name": "r²SCAN by independent particles, moved to HSE06's gap, without excitons, local fields, phonons or spin–orbit coupling", "program": "dft", "known_error": "We have no test on magnets, and in our tests on 54 other crystals with direct gaps over 1.2 eV, it missed the refractive index measured below the gap by 3% on average."}, "notes": ["Spin–orbit coupling, which is left out, may change the gap and this spectrum.", "The onsets share the error of HSE06's gap. We have no test on such magnets, and in our tests on 44 magnetic insulators of 3d metals HSE06 missed the measured gap by 0.7 eV on average.", "The remaining notes are on the crystal's structure and ground state.", "r²SCAN can choose the wrong magnetic order, or give one to a crystal that really has none."], "caution": "Some of these results are doubtful; see the notes after them.", "structure": {"cell": {"a": 7.898, "b": 7.853, "c": 7.134, "beta": 115.21}, "sites": [["La", "2a", 0, 0, 0], ["La", "4h", 0, 0.2581, 0.5], ["Re", "4i", 0.3659, 0, 0.8257], ["O", "4i", 0.0963, 0, 0.7195], ["O", "4i", 0.3289, 0, 0.5294], ["O", "4i", 0.354, 0, 0.096], ["O", "8j", 0.1336, 0.2648, 0.2122]], "relaxed_in": "r²SCAN", "starting_structure": "a measured one from the Crystallography Open Database"}, "values": {"refractive_index_at_long_wavelengths": 2.54, "electronic_permittivity": 6.47, "refractive_index_at_589_nm": 2.24, "refractive_index_at_589_nm_by_polarisation": {"at 39° from c": 2.47, "at 11° from b": 2.01, "at 18° from a": 2.23}, "birefringence_at_long_wavelengths": 0.424, "birefringence_at_589_nm": 0.458, "abbe_number": null, "onset_of_direct_absorption_at_1_per_μm_eV": 1.42, "onset_above_band_gap_eV": 0.16, "onset_of_direct_absorption_at_10_per_μm_eV": 1.42, "direct_absorption_at_589_nm_per_μm": 15, "efficiency_of_an_ideal_solar_cell_0.5_μm_thick_by_direct_absorption_percent": 23.7}, "ground_state": {"method": "r²SCAN", "program": "dft", "energy_above_hull_meV_per_atom": 0, "magnetic_order": "antiferromagnetic"}, "notes_on_the_results": {"notes": ["Every transition is moved up by 0.79 eV, which makes the least direct gap 1.42 eV, as in HSE06. The band gap in HSE06 is 1.26 eV, and without phonons nothing is absorbed between the two.", "The transition across r²SCAN's least direct gap is weak: its Kane energy 2|p|²/m is 0.02 eV, as a mean over polarisations. The first transition at that point whose mean Kane energy is 1 eV or more lies 2.84 eV higher. But absorption is strong just above that gap, so the transition across the least direct gap doesn't describe the edge.", "Up to 8 eV, the mean ε₂, smoothed, has peaks of 3.2 at 1.5 eV, 3.5 at 2.0 eV and 9.4 at 4.4 eV.", "Light of 589 nm lies above the direct gap, so the index there is the real part of a complex one, which we haven't tested and which can change fast with the wavelength. The mean index doesn't rise from 656 nm to 486, where it is 2.59 and 2.23, so it has no Abbe number.", "The mean indices, the absorption, its onsets and the efficiency are from n and k averaged over the three principal polarisations, whose permittivities are the eigenvalues of the complex tensor. The electronic permittivity is the mean of those eigenvalues in the static limit, and so needn't be the mean index squared. At 589 nm the three polarisations have indices of 2.01, 2.20 and 2.52, and coefficients 4πk/λ of 2.5, 0.46 and 43 per μm. The principal polarisations aren't all linear here, so their indices differ from those of linear ones, which give the birefringence. Where the polarisations differ much, a real film or powder can be far from their mean, depending on its grains' size and orientation.", "Sunlight (AM1.5G) offers 37.1 mA/cm² above the band gap of 1.26 eV, of which a film 500 nm thick on a mirror, with no reflection at its front, absorbs 27.0 by direct transitions. With only the radiative loss of a perfect absorber with that gap, a film's efficiency would be 23.7%. That is as uncertain as the absorption near the edge.", "The shift exceeds the gap that it corrects, so the strength of the absorption near the edge is uncertain. Where that absorption is strong, the index is uncertain too, even at long wavelengths. In a magnet one shift for all transitions is crude, and those within an ion's own shell, which colour many such crystals, are missing. If p, d or f levels of Re form a band edge, spin–orbit coupling mixes them, which can brighten a weak or forbidden transition, though not one that parity forbids. r²SCAN misplaces the f levels of La, so the transitions from or to them are unreliable.", "HSE06 can hold up moments and open a false gap in a compound of a 4d or 5d metal that is really a metal, as many ruthenates and molybdates are.", "The remaining notes are on the crystal's structure and ground state.", "In r²SCAN, a gap as narrow as this crystal's is often half the real one, or less."]}, "run_times": {"this_property": ["HSE06 single point with band energies (30 atoms, 18 k-points, bands at 7 k-points, spin-polarised): 78 s on 16 vCPUs (AMD EPYC).", "r²SCAN single point with independent-particle optics, 2 runs (30 atoms, 96 k-points, spin-polarised): 69 s (1 k-point for the optics, 131 empty bands) and 1.9 h (179 empty bands) on 16 vCPUs (AMD EPYC).", "Together these used 31 vCPU-hours."]}}